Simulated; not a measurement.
{"step": "AlCl3F* → AlCl3* + F*", "face": "γ-TiAl(110)", "about": "Part of a network of reactions for the thermal atomic layer deposition of TiAl on itself. The slab was cut from the crystal at rev-vdW-DF2's lattice (a = 2.808, c = 4.064 Å), and is 8.4 Å thick, with its lowest 57% of atoms held and Al outermost. Its indices are those of the usual four-atom cell, whose a is √2 times that one. In rev-vdW-DF2 it had the lowest surface energy, by only 1 to 3%, of 8 endings of 5 low-index faces that aren't polar, each in its smallest cell, at chemical potentials midway between those of the film's equilibria with its two neighbouring solids. In rev-vdW-DF2's tests of this slab with Cl, CO and an adatom, a finer k-mesh than the energies' moved an energy of adsorption by up to 0.02 eV (1.3%), a wider cell (where the site was the same) by 0.02 eV (1.4%), and more held layers by 0.09 eV (6.0%), where the percentages are of those energies' mean size. The film is taken to be this form of the crystal, though it may grow in another, or be amorphous. The clean slab has no moment in rev-vdW-DF2, but r²SCAN+rVV10 has a magnetic state that is 5 meV an atom lower, which isn't used.", "method": "Plane-wave PAW DFT in our DFT code. rev-vdW-DF2 made the structures and vibrations, from starts that learned potentials proposed, and r²SCAN+rVV10, optB88-vdW and RPBE are single points on those structures. optB88-vdW is close kin to rev-vdW-DF2, so their agreement shows little, and RPBE has no dispersion, so it binds large fragments too weakly. A star marks what is adsorbed. Each fragment is alone in its cell on a clean face, where a film that grows is crowded and rough. Energies are electronic, with no zero-point energy unless they say so. The slab is Al48Ti36, with its lowest 48 atoms held, in a cell of 1.37 nm² by 25 Å, with a dipole correction. Its k-mesh is 2×2 shifted for structures and 3×3 for energies, which are extrapolated from a Gaussian smearing of 0.2 eV. Each energy had a search for lower electronic states. rev-vdW-DF2's also tested for a magnet, and the other methods have spin only where it found one. Wavenumbers are with the slab held still, so by the reduced mass the stretch of a bond to one of its atoms is too low, by up to about half where that atom is much the lighter. Reactants and products are each at their lowest found, and apart, from runs that aren't among those timed here. For a metal complex that any cycle doses, a whole silane, H2, O2, O3 and N2O, that is only among the forms in which it lands from the gas. Atoms count as bonded within 1.22 times the sum of their covalent radii plus 0.1 Å, and hollows of different stacking aren't told apart.", "search": "The learned potential PET-MAD began 18 scans and 40 guesses with the bonds half made, and refined the lowest, which it also tried at 24 other places. Another learned potential climbed from 32 copies of the lowest tops. DFT tried 2 of the lowest paths, and a lower one may exist. Moves between sites and conformers are taken to be faster than the step. One calculator jumped between all these structures, which is the likely cause of any warning on its trajectory's energy.", "known_errors": ["Against 15 barriers of small molecules on Ru, Rh, Ir and NiAl, derived from measurements (three are those of functionals that match molecular beams, one of them RPBE), the mean absolute error was 0.41 eV (46% of the mean size) in rev-vdW-DF2, 0.50 (55%) in r²SCAN+rVV10, 0.35 (39%) in optB88-vdW and 0.16 (18%) in RPBE. On average rev-vdW-DF2 put the 7 from the gas 0.56 eV (77%) too low, the 5 splittings on the surface 0.29 eV (31%) too low and the 3 recombinations 0.28 eV (22%) too high. In rev-vdW-DF2, 29 differences between them of over 0.2 eV (0.87 on average) were 58% off, and 86% had the right sign. So rev-vdW-DF2 missed our pass mark (0.2 eV and 25%, with differences under 50% off and 85% right in sign). RPBE met it. Trends between faces are barely tested. No measured case had a halogen, a precursor or a large ligand, or was on Mo or a silicide.", "In all 26 whole reactions that were checked against tabulated enthalpies (of metal halides, carbonyls and RuO₄), all four methods put the way from the gaseous precursor to the film too far uphill, by a mean 1.6 to 1.9 eV a molecule (47% to 57% of the mean size). Their spread doesn't show this error, and how it's shared among the steps is unknown.", "A random 162 steps were searched again on PET-MAD alone, about three times as hard and from another seed. In rev-vdW-DF2 its top was over 0.1 eV lower (about 14% of a typical barrier) in 24, and that much higher in 11. Only 10 of the lower ones were converged saddles that lead to the products, and those were at most 0.5 eV lower.", "As a test of the program alone, VASP made r²SCAN+rVV10 single points on the same structures for 1099 steps of smaller fragments without spin. Its barriers differed from our DFT code's by a mean 0.004 eV (0.6% of their mean size), and by at most 0.03."], "outcome": "The top is a saddle that was converged on DFT's forces, with a negative curvature along its mode. DFT relaxations from its two sides gave the structures before and after it. Those could stop at 0.05 eV/Å, so either may be a shelf and no true minimum.", "top_above_the_reactants_eV": {"rev-vdW-DF2": 0.3, "r²SCAN+rVV10": 0.39, "optB88-vdW": 0.3, "RPBE": 0.23, "range": "0.16 eV, 52% of their mean size (0.09 eV without RPBE)"}, "reaction_energy_eV": {"rev-vdW-DF2": 0.04, "r²SCAN+rVV10": 0.11, "optB88-vdW": 0.04, "RPBE": -0.02, "range": "0.13 eV, of values near zero (0.07 eV without RPBE)", "signs": "too near zero to tell"}, "rates": {"about": "By transition-state theory, at kT/h over the highest in free energy of the top and the two sides, with no tunnelling, diffusion or count of equivalent paths. Where two fragments meet, a constant is per site, and is to be multiplied by both coverages. The adsorbate's atoms vibrate harmonically on a rigid slab, with imaginary modes and those under 50 cm⁻¹ raised to that, which understates the entropy of what is loosely bound.", "°C": [200, 300, 400], "forward": {"rev-vdW-DF2_zero_point_change_to_the_top_eV": -0.02, "rev-vdW-DF2_prefactor_over_the_top_at_300_°C_per_s": "9.6e+12", "log10_rate_constant_per_s": {"rev-vdW-DF2": [10.0, 10.5, 10.9], "r²SCAN+rVV10": [9.0, 9.7, 10.2], "optB88-vdW": [9.9, 10.5, 10.9], "RPBE": [10.7, 11.1, 11.4], "range": [1.7, 1.4, 1.2], "range_without_RPBE": [1.0, 0.8, 0.7]}}, "backward": {"rev-vdW-DF2_zero_point_change_to_the_top_eV": 0.0, "rev-vdW-DF2_prefactor_over_the_top_at_300_°C_per_s": "2.4e+12", "log10_rate_constant_per_s": {"rev-vdW-DF2": [9.6, 10.1, 10.5], "r²SCAN+rVV10": [9.5, 10.0, 10.4], "optB88-vdW": [9.6, 10.1, 10.4], "RPBE": [9.8, 10.2, 10.6], "range": [0.3, 0.2, 0.2], "range_without_RPBE": [0.1, 0.1, 0.1]}}}, "in_rev-vdW-DF2": {"apart": {"AlCl3F*": "Al to 4 Al and 1 Ti; Cl to 1 Al (×3); F to 1 Al", "AlCl3*": "Al to 4 Al and 1 Ti; Cl to 1 Al (×2)", "F*": "F to 2 Al"}, "along_the_path": {"before": {"eV_against_the_top_on_the_structures_mesh": -0.29, "parting_Al1–F5_Å": 1.9, "bonded": "Al to 4 Al and 1 Ti; Cl to 1 Al (×3); F to 1 Al"}, "top": {"eV_against_the_top_on_the_structures_mesh": 0.0, "parting_Al1–F5_Å": 3.29, "bonded": "Al to 4 Al and 1 Ti; Cl to 1 Al (×3); F to 1 Al"}, "after": {"eV_against_the_top_on_the_structures_mesh": -0.24, "parting_Al1–F5_Å": 3.74, "bonded": "Al to 4 Al and 1 Ti; Cl to 1 Al (×3); F to 2 Al"}}, "at_the_top": {"bonds_to_the_slab_Å": {"Al1–Ti(s)": [2.7], "Al1–Al(s)": [2.74, 2.85, 2.87, 3.05], "Cl2–Al(s)": [2.52], "Cl3–Al(s)": [2.52], "Cl4–Al(s)": [2.39], "F5–Al(s)": [1.73]}, "own_bonds_Å": {"Al1–Cl2": 2.28, "Al1–Cl3": 2.27, "Al1–Cl4": 2.35}, "bader_charge_e": -2.22, "bader_charges_e": {"Al1": 1.25, "Cl2": -0.84, "Cl3": -0.85, "Cl4": -0.86, "F5": -0.91}, "work_function_eV": {"clean": 4.29, "with_it": 4.9}, "d_band_centre_of_the_bonded_atoms_when_clean_eV": 1.13, "largest_move_of_a_slab_atom_Å": 0.17, "wavenumbers_cm-1": "77i 63 71 75 102 117 128 140 157 166 205 300 341 394 507", "structure_Å": "Al1 0.00 0.00 1.47; Cl2 -1.04 -1.76 2.50; Cl3 1.80 0.80 2.59; Cl4 -1.57 1.48 2.42; F5 2.22 -2.43 1.68; Ti(s) 0.14 -0.22 -1.21; Al(s) -2.04 1.21 0.09; Al(s) 2.23 1.18 0.14; Al(s) 2.20 -1.65 0.14; Al(s) -1.90 -1.68 0.13"}}, "run_times": ["a search for a fragment's poses with the learned potential PET-MAD (89 atoms): 551 s on 16 vCPUs (AMD EPYC).", "a search for a step's saddles with the learned potential PET-MAD (89 atoms): 847 s on 16 vCPUs (AMD EPYC).", "rev-vdW-DF2 search for a saddle and its ends in our DFT code, with the learned potential PET-MAD choosing the steps, 2 runs (89 atoms): 968 to 1,032 s each on 16 vCPUs (Intel Xeon).", "rev-vdW-DF2 relaxation of a slab in our DFT code (84 atoms): 24 s on 16 vCPUs (AMD EPYC).", "rev-vdW-DF2 single point on a slab in our DFT code, with a search for lower electronic states, 3 runs (84 to 89 atoms): 22 to 305 s each on 16 vCPUs (AMD EPYC).", "r²SCAN+rVV10 single point on a slab in our DFT code, with a search for lower electronic states, 2 runs (84 to 89 atoms): 85 to 143 s each on 16 vCPUs (AMD EPYC).", "optB88-vdW single point on a slab in our DFT code, with a search for lower electronic states, 2 runs (84 to 89 atoms): 35 to 41 s each on 16 vCPUs (AMD EPYC).", "RPBE single point on a slab in our DFT code, with a search for lower electronic states, 2 runs (84 to 89 atoms): 26 to 30 s each on 16 vCPUs (AMD EPYC).", "searches for saddles and their ends with a learned potential, and not DFT (89 atoms): 18 s on one shared H100.", "rev-vdW-DF2 force constants of an adsorbate by finite differences in our DFT code (89 atoms): 356 s on 16 vCPUs (AMD EPYC)."]}